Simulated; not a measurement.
{"title": "Condensation, on amorphous SiO₂ with 4.1 OH per nm²: first GeCl₄ binds at O–H and loses Cl as HCl; then H₂O replaces the grafted group's Cl with OH, releasing HCl (three times); and in this step the grafted group loses OH as H₂O to another O–H", "sort": "condensation", "process": "Steps of this sort occur in a film's cross-linking during atomic layer deposition. These molecules and this surface are one of many combinations that were calculated for comparison, and need not be a working process.", "equation": "O–H* + O–Ge(OH)₃* → (O)₂Ge(OH)₂* + H₂O", "notation": "A star marks what is bound to the surface. The atoms before a grafted atom count the surface's hydrogens that its ligands have taken, and it may be bonded to more.", "surface": "amorphous SiO₂ with 4.1 OH per nm², carrying the product of O–H* + GeCl₄ → O–GeCl₃* + HCl, and then of O–GeCl₃* + H₂O → O–GeCl₂(OH)* + HCl, and then of O–GeCl₂(OH)* + H₂O → O–GeCl(OH)₂* + HCl, and then of O–GeCl(OH)₂* + H₂O → O–Ge(OH)₃* + HCl. Its Ge atom is bonded to one O of the face's own", "molecules": ["GeCl₄, germanium tetrachloride", "H₂O, water"], "series": [{"series": "on several surfaces: first GeCl₄ binds at X–H and loses Cl as HCl; then H₂O replaces the grafted group's Cl with OH, releasing HCl (three times); and in this step the grafted group loses OH as H₂O to another X–H", "what_changes": "the surface", "here": "amorphous SiO₂ with 4.1 OH per nm²"}, {"series": "on amorphous SiO₂ with 4.1 OH per nm²: first MCl₄ binds at O–H and loses Cl as HCl; then H₂O replaces the grafted group's Cl with OH, releasing HCl (three times); and in this step the grafted group loses OH as H₂O to another O–H", "what_changes": "the central atom M", "here": "Ge"}], "method": {"slab": "The slab was cut from a glass that the learned potential PET-MAD-S 1.6 quenched from the melt, and that r²SCAN+rVV10 relaxed to zero stress. Its lower part is held, and the cut bonds there are capped with H or OH. That potential chose which silanols to condense, and annealed the top, and r²SCAN+rVV10 then chose among several forms. This is one patch of 1.5 nm² of one glass, whose sites differ from each other and from other patches'. It has strained small rings, and hollows about 5 Å deep. The first exchange was kept to silanols with another Si's within 3.2 Å, so that a second is in reach. For this record DFT relaxed all but the 34 held atoms of the slab's 107 (GeSi₂₉H₁₄O₆₃), in a periodic cell of 12.05 by 12.04 Å at 91° (1.45 nm²) that is 25 Å high. Any DFT that went into making the slab beforehand, as for its lattice constants, was done in our DFT code, another plane-wave PAW code.", "dft": "Plane-wave PAW DFT in VASP 6.6.1, with a cutoff of 500 eV, the Γ point alone, Gaussian smearing of 0.01 eV and a dipole correction. Each gas is one molecule in a box, at the same cutoff. The PAW datasets are VASP's Ge_d, H_GW, O_GW_new and Si, whose projectors are applied in real space on slabs. Structures were converged on r²SCAN+rVV10's own forces, to 0.03 eV/Å unless a doubt says otherwise, by our optimiser, in which a learned potential only chooses the next point. Each energy is then a single point from a fresh start, with its total moment held at a whole number. Where a closed shell on a slab had orbitals that polarise easily, or a narrow gap, a start with opposed moments was tried too, and a triplet if that won, if the gap was narrow or, in r²SCAN+rVV10, if one atom had filled and empty levels close together. A molecule with a small gap was tried at other total moments. Other methods began from r²SCAN+rVV10's moments, and on a slab kept an open shell's total. The lowest state is given, and that search can miss a lower one. The values in HSE06-D3(BJ), rev-vdW-DF2 and RPBE are such single points on r²SCAN+rVV10's structures, and not those methods' own minima or saddles. RPBE has no dispersion term, so can put a state that dispersion binds, as it does a large adsorbed molecule, far too high. Short launches in RPBE start each run, seed its spins, and print the charges of r²SCAN+rVV10's orbitals, which they then hold still. Their energies and forces, of which VASP can warn, aren't used.", "search": "Paths were searched with the potential PET-MAD (PET-MAD-S 1.6, learned from r²SCAN without spin), with D3(BJ) added. From 15 choices of reacting atoms it relaxed 288 poses with the bonds half made, tried to climb from 33 of them to saddles, and drove the bonds from 20 other starts, and found 53 paths, repeats included. The choices were of these sorts: at an OH bonded to one Si, with that group's own hydrogen; at an OH bonded to one Si, whose proton is passed on by an OH bonded to one Si. A second learned potential made 188 further searches for saddles. 4 of the lowest paths were then tried in DFT. The record gives one that runs downhill from the gas if there is one, and otherwise the lowest, preferring those without side reactions. Each saddle has a negative curvature in DFT, and was followed down on both sides. A lower path, or another reaction altogether, may exist.", "clusters": "A value “on a cluster” is the slab's in HSE06-D3(BJ), plus the named method's less HSE06-D3(BJ)'s on H8GeO5Si, which is cut from each structure around the reacting atoms, with H on its 4 cut bonds. A gas is its own cluster. Those runs are PySCF's, all-electron and scalar-relativistic (X2C), with density fitting and no counterpoise correction. The functionals are in x2c-TZVPPall with added diffuse functions, and the VV10 and rVV10 terms are evaluated on densities that were converged without them. CCSD(T) is on restricted Hartree–Fock orbitals in x2c-TZVPPall, with a frozen core, and without the empty natural orbitals that MP2 and HSE06 hardly fill. MP2 adds those orbitals and the step to x2c-QZVPPall with diffuse functions, without extrapolating. Whatever the cluster leaves out, such as most of a molecule's binding by dispersion, stays the hybrid's. As a test of the cut, the change from r²SCAN+rVV10 to HSE06-D3(BJ) in the barrier differs by 0.00 eV between cluster and slab, or 1% of that value. In six other cases, ωB97M-V's values on a cluster lay a mean 0.07 eV (6%) from its values on the whole slab in our DFT code, mostly binding more, and 0.19 eV (25%) for one adsorption.", "zero_point_terms": "They are harmonic, from the vibrations of 11 atoms at and around the reacting bonds, with all the others held. Each is for r²SCAN+rVV10's own states, and needn't suit a method whose value is between others. DFT's are from central differences of 0.03 Å, which soften the turning of an X–H, so that a free H₂'s or HF's reads up to about 200i cm⁻¹. "}, "known_errors": ["This sort of step hasn't been checked against measurements. Where 17 of our saddles' energies from the gas were set against experiments, mostly for small molecules on silicon and metals, r²SCAN+rVV10 was off by 0.38 eV on average (70% of their mean size), and too low in 16. On the same structures the error was 0.30 eV (55%) in rev-vdW-DF2, 0.28 eV (51%) in RPBE. These checks, and any counts of repeated searches, are from calculations in our DFT code, another code. On our DFT code's structures for 81 cases, VASP's barriers and energies differed from that code's by a mean 0.016 eV in r²SCAN+rVV10 (1.4% of their mean size), by 0.009 eV or less in HSE06-D3(BJ) and RPBE (under 1%), and by 0.031 eV in rev-vdW-DF2 (3%). In the 38 quickest of 64 cases that were repeated whole, r²SCAN+rVV10's values differed by a median 0.013 eV (1%). But three of those searches ended with another path or site, and had values up to fourfold, or 1.5 eV, apart.", "In 97 random steps of this kind, searched with one potential, a second search with twice the tries found a path more than 0.1 eV lower, or one with no barrier, in 16, where barriers averaged 0.9 eV. Three slower ones hadn't ended, and neither search can find a mechanism that wasn't among its routes.", "In our DFT code, a finer k-mesh moved barriers and reaction energies by under 0.01 eV on average (under 1%), and by 0.17 eV at most.", "Energies are electronic ones, extrapolated to no smearing, with no zero-point, thermal or entropy terms and no spin–orbit coupling. They hold for this slab and coverage, and the slab's size wasn't varied for this case."], "reacting_bonds": {"site_and_mechanism": "at an OH bonded to one Si, with that group's own hydrogen", "bonds_to_form": ["H96–O105", "Ge100–O97"], "bonds_to_break": ["O97–H96", "Ge100–O105"]}, "outcome": "One saddle was found on the path. After that the atoms had to be dragged into the product's bonding, and fell out of it when they were let go, so the path's end is no minimum.", "values": [{"quantity": "barrier", "definition": "The energy of the saddle less that of the surface before the step. The path itself starts 0.21 eV above the latter, and no barrier between those two was calculated.", "eV": {"r²SCAN+rVV10": 0.58, "CCSD(T) on a cluster": 0.75, "HSE06-D3(BJ)": 0.68, "rev-vdW-DF2": 0.6, "RPBE": 0.46, "ωB97M-V on a cluster": 0.7}, "agreement": "The slab's 3 methods with dispersion span 0.10 eV, or 17% of r²SCAN+rVV10's value.", "zero_point_term_to_add_eV": {"r²SCAN+rVV10": -0.05}}, {"quantity": "reaction energy", "definition": "The energy of the products apart less that of the surface before the step. It's negative where the step releases energy. The surface after was relaxed from this path's end, and may not be in its lowest form.", "eV": {"r²SCAN+rVV10": 0.34, "CCSD(T) on a cluster": 0.2, "HSE06-D3(BJ)": 0.28, "rev-vdW-DF2": 0.36, "RPBE": -0.12, "ωB97M-V on a cluster": 0.26}, "agreement": "The slab's 3 methods with dispersion agree on the sign, and span 0.08 eV, or 24% of r²SCAN+rVV10's value. RPBE, without dispersion, has the opposite sign to r²SCAN+rVV10.", "zero_point_term_to_add_eV": {"r²SCAN+rVV10": -0.08}}], "rate_constants": {"about": "log₁₀ of rates in s⁻¹ over one saddle at one site, by harmonic transition-state theory. Each takes its method's energies, and r²SCAN+rVV10's quantum vibrations of the atoms that the zero-point terms cover, with those under 50 cm⁻¹ raised to that. The spread is that of the methods with dispersion. It isn't the whole error, since tunnelling, other paths, anharmonic motion and the other atoms' entropy are left out. None is given where a barrier is too low for the theory, or from a molecule that the method binds by under 3kT. They haven't been checked against measurements, and aren't rates of growth or etching.", "tables": [{"of": "From the surface before the step over the saddle.", "rates": [{"celsius": 100, "log10_per_second": {"r²SCAN+rVV10": 4.6, "CCSD(T) on a cluster": 2.3, "HSE06-D3(BJ)": 3.3, "rev-vdW-DF2": 4.4, "RPBE": 6.3, "ωB97M-V on a cluster": 3.1}, "spread_in_decades": 2.3}, {"celsius": 200, "log10_per_second": {"r²SCAN+rVV10": 6.1, "CCSD(T) on a cluster": 4.3, "HSE06-D3(BJ)": 5.1, "rev-vdW-DF2": 5.9, "RPBE": 7.4, "ωB97M-V on a cluster": 4.9}, "spread_in_decades": 1.8}, {"celsius": 300, "log10_per_second": {"r²SCAN+rVV10": 7.1, "CCSD(T) on a cluster": 5.6, "HSE06-D3(BJ)": 6.2, "rev-vdW-DF2": 6.9, "RPBE": 8.2, "ωB97M-V on a cluster": 6.1}, "spread_in_decades": 1.5}, {"celsius": 400, "log10_per_second": {"r²SCAN+rVV10": 7.8, "CCSD(T) on a cluster": 6.5, "HSE06-D3(BJ)": 7.0, "rev-vdW-DF2": 7.6, "RPBE": 8.7, "ωB97M-V on a cluster": 6.9}, "spread_in_decades": 1.3}]}]}, "notes": ["Where two minima follow each other on the path, the saddle between them wasn't located. They can differ in conformation or in bonding.", "A separate search over sites and conformers found no product of this equation alone that lies more than 0.05 eV below this path's.", "HSE06-D3(BJ)'s exact exchange is on VASP's coarser grid (PRECFOCK = Fast). "], "states": {"about": "All of these are r²SCAN+rVV10's, unless a key names another method. An atom's number is its place in the cell, and a bonded neighbour is any atom within about 1.3 times the sum of the covalent radii, which at a saddle can be a mere contact. Energies count from the surface before the step, with any arriving gas far away. An imaginary wavenumber is from DFT's curvature along a direction that the optimiser's model gave, so its size is roughly a lower limit. Stiff vibrations are the harmonic ones above 1300 cm⁻¹, of the atoms around the reacting bonds alone. A slab's gap and edges are those of the whole thin slab at its k-points, surface states and underside included, so they aren't the material's own. Where a molecule has no bound empty level, its LUMO is a state of its box. The dipole is the whole cell's, and is positive where its positive end is on top. Bader's charges are from VASP's smooth valence density, in basins that critic2 found, and in tests lay up to 0.23 e from those of our DFT code (about 6% of Si's, and 10% of H's). ", "in_order": [{"state": "the surface before the step", "is": "a minimum", "energy_eV": 0.0, "lengths_Å": {"H96–O105": 4.37, "Ge100–O97": 3.27, "O97–H96": 0.97, "Ge100–O105": 1.75}, "stiff_vibrations_per_cm": [3546, 3618, 3684, 3736], "bonded_neighbours_Å": {"H96": "O97 0.97", "O97": "H96 0.97, Si74 1.61", "Ge100": "O101 1.75, O105 1.75, O103 1.75, O95 1.79", "O105": "H107 0.97, Ge100 1.75"}, "bader_charges_e": {"H96": 0.71, "O97": -1.51, "Ge100": 2.46, "O105": -1.25}, "gap_eV": {"r²SCAN+rVV10": 5.85, "HSE06-D3(BJ)": 7.04}, "band_edges_from_the_vacuum_eV": {"r²SCAN+rVV10": {"highest_filled": -8.03, "lowest_empty": -2.19}, "HSE06-D3(BJ)": {"highest_filled": -9.0, "lowest_empty": -1.96}}, "dipole_e_Å": -0.61}, {"state": "the path's start", "is": "a minimum", "energy_eV": 0.21, "lengths_Å": {"H96–O105": 1.84, "Ge100–O97": 3.11, "O97–H96": 0.97, "Ge100–O105": 1.77}}, {"state": "the saddle", "is": "a saddle", "energy_eV": 0.58, "lengths_Å": {"H96–O105": 1.35, "Ge100–O97": 1.95, "O97–H96": 1.12, "Ge100–O105": 1.93}, "angles_deg": {"O97–H96–O105": 132, "Ge100–O105–H96": 76, "H96–O97–Ge100": 81, "O105–Ge100–O97": 71}, "imaginary_wavenumber_per_cm": 714, "stiff_vibrations_per_cm": [2026, 3577, 3779, 3800], "bonded_neighbours_Å": {"H96": "O97 1.12", "O97": "H96 1.12, Si74 1.64, Ge100 1.95", "Ge100": "O101 1.75, O103 1.78, O95 1.79, O105 1.93, O97 1.95", "O105": "H107 0.96, Ge100 1.93"}, "bader_charges_e": {"H96": 0.67, "O97": -1.47, "Ge100": 2.52, "O105": -1.25}, "gap_eV": {"r²SCAN+rVV10": 6.14, "HSE06-D3(BJ)": 7.24}, "dipole_e_Å": -0.24}, {"state": "intermediate 1", "is": "a minimum", "energy_eV": -0.2, "lengths_Å": {"H96–O105": 0.97, "Ge100–O97": 1.76, "O97–H96": 2.33, "Ge100–O105": 2.33}, "stiff_vibrations_per_cm": [1618, 3573, 3701, 3796, 3813], "bonded_neighbours_Å": {"H96": "O105 0.97", "O97": "Si74 1.61, Ge100 1.76", "Ge100": "O101 1.76, O97 1.76, O95 1.76, O103 1.77, O105 2.33", "O105": "H96 0.97, H107 0.97, Ge100 2.33"}, "bader_charges_e": {"H96": 0.66, "O97": -1.46, "Ge100": 2.52, "O105": -1.25}, "gap_eV": {"r²SCAN+rVV10": 6.16, "HSE06-D3(BJ)": 7.2}, "dipole_e_Å": 0.1}, {"state": "the path's end", "is": "no minimum, but the point to which the atoms were dragged", "energy_eV": 0.05, "lengths_Å": {"H96–O105": 0.96, "Ge100–O97": 1.74, "O97–H96": 3.95, "Ge100–O105": 3.47}}, {"state": "the surface after the step", "is": "a minimum", "lengths_Å": {"Ge100–O97": 1.74}, "stiff_vibrations_per_cm": [3671, 3767], "bonded_neighbours_Å": {"O97": "Si74 1.62, Ge100 1.74", "Ge100": "O101 1.74, O97 1.74, O95 1.75, O103 1.76"}, "bader_charges_e": {"O97": -1.44, "Ge100": 2.5}, "gap_eV": {"r²SCAN+rVV10": 6.21, "HSE06-D3(BJ)": 7.38}, "band_edges_from_the_vacuum_eV": {"r²SCAN+rVV10": {"highest_filled": -8.28, "lowest_empty": -2.07}, "HSE06-D3(BJ)": {"highest_filled": -9.23, "lowest_empty": -1.85}}, "dipole_e_Å": -0.44}, {"state": "the leaving gas", "is": "a molecule of H₂O", "lengths_Å": {"H96–O105": 0.96}, "stiff_vibrations_per_cm": [1629, 3777, 3881], "bonded_neighbours_Å": {"H96": "O105 0.96", "O105": "H96 0.96, H107 0.96"}, "bader_charges_e": {"H96": 0.61, "O105": -1.23}, "homo_lumo_gap_eV": {"r²SCAN+rVV10": 7.2, "HSE06-D3(BJ)": 7.96}}]}, "structures": {"about": "Positions in Å of the reacting groups and the atoms that hold them, with the vacuum along +z. The slab is periodic in its plane, so two bonded atoms may be printed a cell apart. The minima and saddles are r²SCAN+rVV10's.", "the path's start": "Si74 7.46 1.79 14.87; O95 7.98 5.29 15.70; H96 6.96 2.98 16.77; O97 7.67 2.55 16.26; Ge100 7.91 5.42 17.44; O101 7.46 7.01 18.02; O103 9.53 4.96 17.96; O105 6.73 4.27 18.07; H107 5.93 4.73 18.35", "the saddle": "Si74 7.40 1.80 14.84; O95 8.28 4.87 15.42; H96 7.03 2.41 17.28; O97 7.20 2.68 16.21; Ge100 7.89 4.29 17.07; O101 6.80 5.52 17.67; O103 9.60 4.16 17.55; O105 7.32 3.05 18.43; H107 6.56 3.41 18.90", "the surface after the step": "Si74 7.35 1.79 14.85; O95 8.74 4.68 15.18; O97 7.27 2.64 16.22; Ge100 8.37 3.89 16.70; O101 7.77 4.98 17.92; O103 9.85 3.11 17.25"}, "run_times": ["search for the lowest product with the learned potential PET-MAD and D3(BJ), 5 runs (106 to 109 atoms): 427 to 784 s each on 16 vCPUs (AMD EPYC, Intel Xeon).", "first guesses at the step's saddles with the learned potential PET-MAD and D3(BJ), 5 runs (106 to 109 atoms): 271 to 695 s each on 16 vCPUs (AMD EPYC, Intel Xeon).", "relaxations with a learned potential, and not DFT, 5 runs (104 to 107 atoms): 18 to 64 s each on one shared H100.", "checks of the proposed structures with the learned potential PET-MAD and D3(BJ), 6 runs (106 to 109 atoms): 26 to 186 s each on 8 vCPUs (AMD EPYC, Intel Xeon).", "search for the step's paths with the learned potential PET-MAD and D3(BJ) (107 atoms): 4,383 s on 16 vCPUs (AMD EPYC).", "searches for saddles and their ends with a learned potential, and not DFT, 3 runs (107 atoms): 16 to 118 s each on one shared H100.", "single points of a molecule or a capped cluster in HSE06-D3(BJ), ωB97M-V, r²SCAN+rVV10, in a triple-zeta basis, in PySCF, 5 runs (3 to 15 atoms): 10 to 99 s each on 8 vCPUs (Intel Xeon).", "CCSD(T) of a molecule or a capped cluster in a triple-zeta basis, with MP2 in a quadruple-zeta one, in PySCF, 4 runs (12 to 15 atoms): 192 to 422 s each on 16 vCPUs (AMD EPYC, Intel Xeon).", "CCSD(T) of a molecule or a capped cluster in a triple-zeta basis, with MP2 in a quadruple-zeta one, in PySCF (3 atoms): 7 s on 8 vCPUs (Intel Xeon)."]}